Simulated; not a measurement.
{"formula": "CaScZnGa", "space_group": "F-43m", "property": "plasma frequency and Fermi velocity", "method": {"name": "r²SCAN", "program": "Our DFT code and BoltzTraP2 26.3.1", "known_error": "In our tests on 28 metals, its plasma frequencies missed the measured ones by 13% in the median and were mostly too high, most of all in the magnets Fe and FeSn, at 1.7 and 2.6 times the measured."}, "notes": ["BoltzTraP2 interpolated the bands from 220 irreducible k-points. The sums over the Fermi surface are at 300 K, without spin–orbit coupling. The plasma frequency is Drude's, unscreened. All electrons are taken to have one mean free path λ, which isn't calculated. Correlations that make electrons heavier are left out."], "values": {"plasma_frequency_eV": 4.15, "rms_fermi_velocity_1e5_m_per_s": 5.53, "resistivity_times_mean_free_path_1e-16_ohm_m2": 17.0}, "structure": {"cell": {"a": 6.957}, "sites": [["Ca", "4a", 0, 0, 0], ["Sc", "4b", 0.5, 0.5, 0.5], ["Zn", "4c", 0.25, 0.25, 0.25], ["Ga", "4d", 0.75, 0.75, 0.75]], "relaxed_in": "r²SCAN", "starting_structure": "a calculated one from the Alexandria database"}, "ground_state": {"method": "r²SCAN", "program": "our DFT code", "energy_above_hull_meV_per_atom": 85, "magnetic_order": "none"}, "repeats": [{"of": "a sum over the Fermi surface", "report": ["Fermi surface at 300 K, on the structure that our DFT code relaxed, by BoltzTraP2 on VASP's bands in r²SCAN without spin–orbit coupling.", "The plasma frequency is 4.16 eV in all directions. The root-mean-square velocity is 5.54 × 10⁵ m/s. On its own k-mesh and at 300 K, this sum has 0.45 states per eV and atom at the Fermi level.", "With one mean free path for all electrons, the resistivity times that path is 17.0 × 10⁻¹⁶ Ω m² in all directions.", "Each run chooses its own uniform k-mesh, which here has 6,859 points, so part of any difference from another run may be the mesh's."], "run_times": {"this_calculation": ["BoltzTraP2, band interpolation and Boltzmann transport, 3 runs (4 atoms, 3 bands): from 7 s (220 irreducible k-points) to 9 s (104 irreducible k-points) on 4 vCPUs (Intel Xeon), summing to 24 s."]}}], "notes_on_the_results": {"notes": ["On their own k-mesh, these sums have 0.45 states per eV and atom at the Fermi level."]}, "run_times": {"this_property": ["Our DFT code, r²SCAN single point with band energies, 5 runs (4 atoms, 8×8×8 k-mesh): from 9 s (bands at 45 k-points) to 22 s (bands at 320 k-points) on 4 vCPUs (AMD EPYC), summing to 74 s.", "BoltzTraP2, band interpolation and Boltzmann transport, 3 runs (4 atoms, 3 bands): from 7 s (220 irreducible k-points) to 9 s (104 irreducible k-points) on 4 vCPUs (Intel Xeon), summing to 25 s.", "Together these used 6.6 vCPU-minutes."]}}